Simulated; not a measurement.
{"fragment": "Ti(CH3NCH2)(N(CH3)2)2Cp", "formula": "TiC11H22N3", "abbreviations": {"Cp": "cyclopentadienyl, C5H5"}, "face": "Al₃Ti(110)", "about": "Part of a network of reactions for the thermal atomic layer deposition of Al3Ti on itself. The slab was cut from the crystal at rev-vdW-DF2's lattice (a = 3.833, c = 8.610 Å), and is 8.1 Å thick, with its lowest 57% of atoms held and Al outermost. In rev-vdW-DF2 it had the lowest surface energy of 23 endings of 9 low-index faces that aren't polar, each in its smallest cell, at chemical potentials midway between those of the film's equilibria with its two neighbouring solids. In rev-vdW-DF2's tests of this slab with Cl, CO and an adatom, a finer k-mesh than the energies' moved an energy of adsorption by up to 0.03 eV (1.9%), a wider cell (where the site was the same) by 0.007 eV (0.5%), and more held layers by 0.07 eV (4.5%), where the percentages are of those energies' mean size.", "method": "Plane-wave PAW DFT. rev-vdW-DF2 made the structures and vibrations, from starts that learned potentials proposed, and r²SCAN+rVV10, optB88-vdW and RPBE are single points on those structures. optB88-vdW is close kin to rev-vdW-DF2, so their agreement shows little, and RPBE has no dispersion, so it binds large fragments too weakly. A star marks what is adsorbed. Each fragment is alone in its cell on a clean face, where a film that grows is crowded and rough. Energies are electronic, with no zero-point energy unless they say so. The slab is Al88Ti24, with its lowest 64 atoms held, in a cell of 1.87 nm² by 27.5 Å, with a dipole correction. Its k-mesh is 2×2 shifted for structures and 2×2 shifted for energies, which are extrapolated from a Gaussian smearing of 0.2 eV. Each energy had a search for lower electronic states. rev-vdW-DF2's also tested for a magnet, and the other methods have spin only where it found one. Free molecules and solids were relaxed in rev-vdW-DF2 too, in cells and meshes of their own, and each method has one cutoff for them and the slab. Atoms count as bonded within 1.22 times the sum of their covalent radii plus 0.1 Å, and hollows of different stacking aren't told apart. Wavenumbers are with the slab held still, so by the reduced mass the stretch of a bond to one of its atoms is too low, by up to about half where that atom is much the lighter.", "search": "The learned potential PET-MAD relaxed 112 starts, which were made by docking it at random sites. It then tried 96 changes to the lowest. Another learned potential relaxed 144 more starts. DFT relaxed 4 of the proposed structures.", "known_errors": ["Against 9 binding energies of H, O and small molecules on Ru, Rh and Ir, derived from measurements, the mean absolute error was 0.33 eV (29% of the mean size) in rev-vdW-DF2, 0.49 (43%) in r²SCAN+rVV10, 0.33 (29%) in optB88-vdW and 0.29 (25%) in RPBE. In rev-vdW-DF2, all of them were too strong. RPBE's error is mostly that of NH₃ and two alkanes, which it binds too weakly or not at all. In rev-vdW-DF2, 7 differences between them of over 0.2 eV (0.61 on average) were 25% off, and 100% had the right sign. So rev-vdW-DF2 missed our pass mark (0.2 eV and 25%, with differences under 50% off and 85% right in sign). Trends between faces are barely tested. No measured case had a halogen, a precursor or a large ligand, or was on Mo or a compound.", "In all 26 whole reactions that were checked against tabulated enthalpies (of metal halides, carbonyls and RuO₄), all four methods put the way from the gaseous precursor to the film too far uphill, by a mean 1.6 to 1.9 eV a molecule (47% to 57% of the mean size). Their spread doesn't show this error, and how it's shared among the steps is unknown.", "A random 75 early fragments were searched again, about three times as hard and from another seed. In rev-vdW-DF2 that found a state over 0.1 eV lower (3% of a mean formation energy) in 6 of them, by at most 0.8 eV. The larger ones among them had had about 50 to 65 starts on PET-MAD, where later ones have 112."], "first_starts_that_became_something_else_on_PET-MAD": {"Ti(CH3NCH2)(N(CH3)2)(Cp)* + N(CH3)2*": 5, "Ti(N(CH3)2)2(Cp)* + CH3NCH2*": 2, "Ti(CH3NCH2)(N(CH3)2)2* + (Cp)*": 1}, "formation_energy_eV": {"reaction": "Ti(solid) + 11 CH4(g) + 3 NH3(g) → Ti(CH3NCH2)(N(CH3)2)2(Cp)* + 15.5 H2(g)", "rev-vdW-DF2": 8.79, "r²SCAN+rVV10": 9.94, "optB88-vdW": 8.31, "RPBE": 13.43, "range": "5.12 eV, 51% of their mean size (1.63 eV without RPBE)", "signs": "agree"}, "in_rev-vdW-DF2": {"bonded": "C to 1 Al; N to 1 Al (×3)", "bonds_to_the_slab_Å": {"C2–Al(s)": [2.08], "N5–Al(s)": [2.06], "N14–Al(s)": [2.05], "N23–Al(s)": [2.06]}, "own_bonds_Å": {"Ti1–C2": 2.45, "Ti1–H4": 2.06, "Ti1–N5": 2.21, "C2–N5": 1.47, "N5–C6": 1.48, "Ti1–N14": 2.27, "C10–N14": 1.48, "N14–C15": 1.48, "Ti1–N23": 2.17, "C19–N23": 1.48, "N23–C24": 1.48, "Ti1–C28": 2.44, "Ti1–C30": 2.42, "C28–C30": 1.41, "Ti1–C32": 2.39, "C30–C32": 1.42, "Ti1–C34": 2.4, "C32–C34": 1.42, "Ti1–C36": 2.42, "C28–C36": 1.41, "C34–C36": 1.42}, "bader_charge_e": -1.71, "bader_charges_e": {"Ti1": 1.7, "C2": -0.33, "N5": -1.28, "C6": 0.29, "C10": 0.28, "N14": -1.31, "C15": 0.29, "C19": 0.28, "N23": -1.32, "C24": 0.29, "C28": -0.11, "C30": -0.14, "C32": -0.14, "C34": -0.14, "C36": -0.14}, "work_function_eV": {"clean": 4.31, "with_it": 3.44}, "moment_of_the_cell_μB": 0.65, "largest_move_of_a_slab_atom_Å": 0.35, "poses_and_their_eV_above_it_on_the_structures_mesh": [["C to 1 Al; N to 1 Al (×3)", 0.0], ["C to 1 Al; N to 1 Al (×2)", 0.04], ["Ti to 1 Al; C to 1 Al; N to 1 Al (×3)", 0.07], ["Ti to 1 Al; C to 1 Al; N to 1 Al (×3)", 0.19]], "structure_Å": "Ti1 0.00 0.00 2.98; C2 0.53 2.16 1.97; H3 0.46 2.85 2.82; H4 -0.45 1.63 1.81; N5 1.63 1.19 2.09; C6 2.75 1.79 2.86; H7 3.53 1.03 3.04; H8 2.42 2.21 3.82; H9 3.22 2.62 2.29; C10 -2.80 1.41 2.55; H11 -2.83 1.65 3.63; H12 -3.86 1.41 2.22; H13 -2.30 2.24 2.03; N14 -2.16 0.10 2.29; C15 -3.07 -0.91 2.89; H16 -2.68 -1.92 2.75; H17 -4.06 -0.87 2.39; H18 -3.23 -0.72 3.96; C19 1.98 -2.14 2.47; H20 2.35 -3.11 2.05; H21 2.55 -1.34 1.98; H22 2.25 -2.17 3.54; N23 0.53 -1.98 2.26; C24 -0.15 -3.18 2.80; H25 -0.01 -3.28 3.89; H26 -1.22 -3.16 2.58; H27 0.26 -4.10 2.33; C28 0.61 -1.07 5.09; H29 1.07 -2.05 5.13; C30 1.29 0.16 5.02; H31 2.36 0.29 4.98; C32 0.31 1.20 5.03; H33 0.50 2.26 5.02; C34 -0.96 0.59 5.10; H35 -1.91 1.11 5.16; C36 -0.78 -0.82 5.12; H37 -1.57 -1.57 5.17; Al(s) 0.39 3.04 0.09; Al(s) 2.39 1.07 0.18; Al(s) -2.12 -0.23 0.27; Al(s) 0.06 -1.94 0.26"}, "doubts": ["Some of these results are doubtful; see the notes after them."], "notes_on_the_results": {"doubts": ["It has a moment in r²SCAN+rVV10 that differs from rev-vdW-DF2's by over 2 μB, so that energy may include the slab's own magnetism."]}, "run_times": ["a search for a fragment's poses with the learned potential PET-MAD (149 atoms): 1,976 s on 16 vCPUs (AMD EPYC).", "relaxations with a learned potential, and not DFT (149 atoms): 48 s on one shared H100.", "rev-vdW-DF2 relaxation of a slab, 5 runs (112 to 149 atoms): 39 to 841 s each on 16 vCPUs (AMD EPYC).", "rev-vdW-DF2 single point on a slab, with a search for lower electronic states, 4 runs (112 to 149 atoms): 21 to 366 s each on 16 vCPUs (AMD EPYC, Intel Xeon).", "r²SCAN+rVV10 single point on a slab, with a search for lower electronic states, 2 runs (112 to 149 atoms): 121 to 2,480 s each on 16 vCPUs (AMD EPYC, Intel Xeon).", "optB88-vdW single point on a slab, with a search for lower electronic states, 2 runs (112 to 149 atoms): 41 to 272 s each on 16 vCPUs (AMD EPYC, Intel Xeon).", "RPBE single point on a slab, with a search for lower electronic states, 2 runs (112 to 149 atoms): 27 to 125 s each on 16 vCPUs (AMD EPYC).", "rev-vdW-DF2 force constants of an adsorbate by finite differences in the DFT code, 7 runs (149 atoms): 920 to 4,737 s each on 16 vCPUs (AMD EPYC, Intel Xeon)."]}